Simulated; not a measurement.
{"formula": "BaMn2P2", "space_group": "I4/mmm", "property": "the elastic constants, and the bulk, shear and Young's moduli", "method": {"name": "small strains, starting from the crystal as relaxed in rVV10", "program": "VASP 6.6.1", "run_in": "rVV10", "as_run": ["VASP strained the relaxed crystal, in rVV10."], "in_general": "The cell is strained slightly along each independent direction, its atoms are relaxed, and the elastic constants are read from the stresses, in the ground state's own method and magnetic order. The moduli are Hill's means for a dense polycrystal at 0 K. They say how a perfect crystal gives at first, and nothing of when it yields or breaks. Our DFT code, VASP or ABINIT gives the forces and stresses, and our own scripts fit the constants to them. Outside our DFT code they also relax the atoms, and they correct VASP's stress for its cutoff."}, "notes": ["VASP strained the relaxed crystal, in rVV10."], "structure": {"cell": {"a": 3.815, "c": 12.95}, "sites": [["Ba", "2a", 0, 0, 0], ["Mn", "4d", 0, 0.5, 0.25], ["P", "4e", 0, 0, 0.3483]], "relaxed_in": "rVV10", "starting_structure": "a measured one from the Crystallography Open Database"}, "values": {"bulk_modulus_in_GPa": 86, "shear_modulus_in_GPa": 47, "Young's_modulus_in_GPa": 119}, "notes_on_the_results": {"notes": ["Elastic constants in GPa (atoms relaxed under strains of about 2%, x along a and y in the plane of a and b): C₁₁ = 143, C₁₂ = 69.5, C₁₃ = 60.1, C₃₃ = 118, C₄₄ = 47.2, C₆₆ = 77.0.", "A polycrystal, by Hill's mean: bulk modulus 86.4 GPa, shear modulus 46.6 GPa, Young's modulus 119 GPa, Poisson's ratio 0.27."]}, "run_times": {"this_calculation": ["The learned potential PET-OMat, finite-difference Hessian to precondition DFT's relaxation, 5 runs (5 atoms): 14 s each on 4 vCPUs (AMD EPYC), summing to 70 s.", "VASP, rVV10 relaxation in a fixed cell for the elastic constants, 5 runs (5 atoms, 18×18×18 k-mesh, spin-polarised): from 12 min (2 steps) to 2.2 h (3 steps) on 16 vCPUs, summing to 5.6 h.", "Together these used 89 vCPU-hours."]}}